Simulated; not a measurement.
{"formula": "La2Bi4O9", "space_group": "C2", "property": "lattice thermal conductivity", "of": {"temperature_K": 300}, "method": {"name": "harmonic phonons by finite displacements in r²SCAN", "program": "Our DFT code for the forces and phonopy 4.13 for the interpolation, with our own scripts for the force constants and sums", "known_error": "In our tests of r²SCAN, 11 of 136 crystals with a measured structure had an imaginary mode, and in 7 crystals whose lowest mode was at 20i to 73i cm⁻¹, VASP's lay within 9 cm⁻¹ of it."}, "notes": ["Wavevectors q are in the reciprocal axes of the conventional cell.", "The vibrations are calculated without spin–orbit coupling, which can shift them with such heavy atoms.", "The remaining notes are on the crystal's structure and ground state.", "The gap in r²SCAN is typically 20 to 30% too narrow, by our tests."], "caution": "Some of these results are doubtful; see the notes after them.", "values": {"conductivity_W_per_m_K": null}, "structure": {"cell": {"a": 18.259, "b": 4.041, "c": 6.92, "beta": 97.52}, "sites": [["La", "4c", 0.2437, 0, 0.751], ["Bi", "4c", 0.0774, 0.5328, 0.8745], ["Bi", "4c", 0.0857, 0.997, 0.347], ["O", "2a", 0, 0.9271, 0], ["O", "4c", 0.1024, 0.9452, 0.6813], ["O", "4c", 0.1066, 0.5106, 0.2102], ["O", "4c", 0.1959, 0.4992, 0.9106], ["O", "4c", 0.2016, 0.0071, 0.3874]], "relaxed_in": "r²SCAN", "starting_structure": "a calculated one from the Alexandria database"}, "ground_state": {"method": "r²SCAN", "program": "our DFT code", "energy_above_hull_meV_per_atom": 58, "magnetic_order": "none"}, "notes_on_the_results": {"notes": ["No conductivity was calculated, since the Boltzmann equation needs every phonon to be real.", "There are imaginary modes at 4 of the 6 wavevectors that were calculated. The lowest calculated mode is 120i cm⁻¹ at q = (1, 0, 1/2). It has 83% of its kinetic energy on O and 16% on Bi. O moves furthest. So the crystal would distort at 0 K, unless zero-point motion prevents it. Heat can make such a structure stable, which harmonic phonons can't show."]}, "run_times": {"this_property": ["Our DFT code, r²SCAN single point (15 atoms, 120 k-points): 72 s on 4 vCPUs (Intel Xeon).", "Our DFT code, r²SCAN single point, 209 runs: from 12 s (15 atoms, 120 k-points) to 98 s (30 atoms, 60 k-points) on 16 vCPUs, summing to 1.8 h.", "Our DFT code, r²SCAN DFPT permittivity and Born charges with their ground state (15 atoms, 80 k-points, further k-points of its own for the field's response): 96 s on 4 vCPUs (Intel Xeon 6975P-C).", "phonopy, phonon spectrum and thermal properties from given force constants (15 atoms): 13 s on 4 vCPUs (Intel Xeon).", "phonopy, phonon density of states from given force constants (15 atoms): 5 s on 4 vCPUs (Intel Xeon).", "Together these used 29 vCPU-hours."]}}